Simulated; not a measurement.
{"formula": "MgBe2Te3", "space_group": "Cc", "property": "point defect", "of": {"defect": "Ni on Mg's site"}, "method": {"name": "HSE06 supercell at one k-point, with the atoms held where r²SCAN+rVV10 left them after a search in PBEsol, and corrected for its size", "program": "VASP 6.6.1, with our DFT code for the band gap and the permittivities, and pydefect 0.10.1 for the correction", "known_error": "Twelve levels of V to Ni in five semiconductors, none an oxide or halide, lay 0.2 eV too near the valence band on average and up to 0.75."}, "notes": ["Charges from +2 to −2 were calculated, in a supercell of 48 atoms whose images lie 11.0 Å apart. There, at one mean-value k-point, away from Γ, VASP relaxed 23 defect structures with PBEsol, and then, with r²SCAN+rVV10, the best at each charge that the defect held. A relaxation stops, often at its first step in the second functional, once it is predicted to gain under 4 meV more in the first or 8 meV in the second, and that gain is counted. One that runs out of steps may have up to 50 meV left. The size correction (after Kumagai and Oba) uses a static permittivity of 8.2 to 8.3 by axis.", "Where Ni has a partly filled d or f shell, its levels are less sure, since its structures and spins come from semilocal functionals, and a hybrid too can misplace such a shell.", "An electron that might trap itself beside it wasn't sought. Only the nearest neighbours are listed, so longer bonds may be left out.", "The remaining notes are on the crystal's structure and ground state.", "The gap in r²SCAN+rVV10 is typically 20 to 30% too narrow, by our tests.", "With spin–orbit coupling a gap in r²SCAN+rVV10 is usually too narrow, so it needn't be nearer the real one than the gap without."], "caution": "Some of these results are doubtful; see the notes after them.", "values": {"host_band_gap_eV": 2.76, "stable_charges": [0, -1], "transition_levels": [{"charges": "0/-1", "above_valence_band_eV": 1.3, "below_conduction_band_eV": 1.46}]}, "structure": {"cell": {"a": 7.219, "b": 12.614, "c": 7.152, "beta": 108.58}, "sites": [["Mg", "4a", 0, 0.0862, 0], ["Be", "4a", 0.0011, 0.4165, 0.9937], ["Be", "4a", 0.497, 0.2427, 0.9929], ["Te", "4a", 0.3554, 0.3986, 0.0976], ["Te", "4a", 0.3602, 0.233, 0.6262], ["Te", "4a", 0.4034, 0.08, 0.1295]], "relaxed_in": "r²SCAN+rVV10", "starting_structure": "a calculated one from the Alexandria database"}, "ground_state": {"method": "r²SCAN+rVV10", "program": "our DFT code", "energy_above_hull_meV_per_atom": 45, "magnetic_order": "none"}, "notes_on_the_results": {"notes": ["VASP then ran HSE06 on five of the defect's structures and on the perfect cell, with the atoms held. Those are the states that were stable in r²SCAN or might become so, with any other spin that lay lowest in PBEsol but that neither of the two could hold, and the hybrid hasn't tested any other charge. The valence-band top is the perfect cell's highest level, moved by r²SCAN's step from its k-point to the true top, and the gap of 2.8 eV is HSE06's by our DFT code. These values leave out spin–orbit coupling, which narrows the ground state's gap by 0.26 eV.", "As the Fermi level rises through the gap, the defect's charge goes from 0 to −1. (0/−1) lies 1.30 eV above the valence-band top and 1.46 eV below the conduction-band bottom. No positive state was found to be stable in the gap (though the crossing (+1/0) lies only 0.20 eV inside the valence band).", "Counting from the valence-band top, the study from r²SCAN+rVV10's energies, in the same gap, has (0/−1) at 1.47 eV.", "At a charge of 0, with two unpaired electrons and 84% of the atoms' spin on one Ni, it has 4 Te at 2.59 to 2.63 Å, where Mg had 4 Te at 2.74 to 2.76 Å. At a charge of −1, with one unpaired electron and 97% of the atoms' spin on one Ni, it has 4 Te at 2.58 Å, where Mg had 4 Te at 2.74 to 2.76 Å.", "HSE06 often makes so wide a gap too narrow, by a few tenths of an eV or, in the widest, by over 2 eV, so levels may lie further from one edge or both than is given, and one just inside the true gap may be missed."]}, "run_times": {"this_property": ["Our DFT code, r²SCAN single point, 2 runs (12 atoms): 15 s (36 k-points) and 30 s (135 k-points) on 4 vCPUs (AMD EPYC).", "Our DFT code, r²SCAN single point with band energies (12 atoms, 36 k-points, bands at 79 k-points): 15 s on 16 vCPUs (AMD EPYC).", "Our DFT code, r²SCAN single point with band energies, 2 runs (12 atoms, 36 k-points): 17 s (bands at 8 k-points) and 21 s (bands at 20 k-points) on 4 vCPUs (AMD EPYC).", "Our DFT code, HSE06 single point with band energies (12 atoms, 36 k-points, bands at 1 k-point): 4.2 min on 16 vCPUs (Intel Xeon).", "Our DFT code, r²SCAN single point with band energies (12 atoms, 4×4×4 k-mesh, bands at 4 k-points): 16 s on 4 vCPUs (Intel Xeon 6975P-C).", "Our DFT code, r²SCAN DFPT Γ-point phonons, permittivity and Born charges with their ground state (12 atoms, 60 k-points, further k-points of its own for the field's response): 6.7 min on 4 vCPUs (Intel Xeon Platinum 8488C).", "pydefect, finite-size charge corrections, 27 runs: 1 to 3 s each on 4 vCPUs, summing to 52 s.", "Its runs, timed or not, include those on the perfect crystal, and the semilocal search for the defect's structures."]}}